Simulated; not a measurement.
{"formula": "Zr3Pt", "space_group": "Cmcm", "property": "plasma frequency and Fermi velocity", "method": {"name": "r²SCAN", "program": "The DFT code and BoltzTraP2 26.3.1", "known_error": "In our tests on 28 metals, its plasma frequencies missed the measured ones by 13% in the median and were mostly too high, most of all in the magnets Fe and FeSn, at 1.7 and 2.6 times the measured."}, "notes": ["BoltzTraP2 interpolated the bands from 238 irreducible k-points. The sums over the Fermi surface are at 300 K, without spin–orbit coupling. The plasma frequency is Drude's, unscreened. All electrons are taken to have one mean free path λ, which isn't calculated. Correlations that make electrons heavier are left out."], "caution": "The crystal's structure or ground state is in some doubt; see the notes after the results.", "structure": {"cell": {"a": 3.336, "b": 10.803, "c": 9.472}, "sites": [["Zr", "4c", 0, 0.0758, 0.25], ["Zr", "8f", 0, 0.3686, 0.0445], ["Pt", "4c", 0, 0.7793, 0.25]], "relaxed_in": "r²SCAN", "starting_structure": "a calculated one from the Alexandria database"}, "values": {"plasma_frequency_eV": 2.62, "rms_fermi_velocity_1e5_m_per_s": 2.4, "resistivity_times_mean_free_path_1e-16_ohm_m2": 19.3, "lowest_plasma_frequency_eV": 2.11, "highest_plasma_frequency_eV": 3.1, "resistivity_times_mean_free_path_along_best_axis_1e-16_ohm_m2": 14.8, "resistivity_times_mean_free_path_along_worst_axis_1e-16_ohm_m2": 24.8}, "ground_state": {"method": "r²SCAN", "program": "dft", "energy_above_hull_meV_per_atom": 21, "magnetic_order": "none"}, "notes_on_the_results": {"notes": ["The plasma frequency is 3.10 eV along a, 2.54 along c and 2.11 along b, with a root mean square of 2.62. On their own k-mesh, these sums have 0.97 states per eV and atom at the Fermi level.", "The resistivity times λ is 14.8 × 10⁻¹⁶ Ω m² along a, 21.0 along c and 24.8 along b, with a harmonic mean of 19.3.", "The remaining notes are on the crystal's structure and ground state.", "The crystal lies 21 meV per atom above another structure of this formula, one from our own calculations in space group I-42m."]}, "run_times": {"this_property": ["r²SCAN single point with band energies (8 atoms, 288 k-points, bands at 96 k-points): 19 s on 4 vCPUs (AMD EPYC).", "r²SCAN single point with band energies, 2 runs (8 atoms, 288 k-points): 10 s (bands at 238 k-points) and 11 s (bands at 320 k-points) on 16 vCPUs (AMD EPYC).", "BoltzTraP2, band interpolation and Boltzmann transport, 2 runs (8 atoms, 8 bands): 3 s (96 irreducible k-points) and 3 s (238 irreducible k-points) on 4 vCPUs (AMD EPYC).", "Together these used 7.3 vCPU-minutes."]}}